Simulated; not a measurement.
{"formula": "CsSb(PO4)2", "space_group": "P-3", "property": "effective masses", "method": {"name": "r²SCAN without spin–orbit coupling or phonons, as the bare bands' conductivity masses, averaged over each edge's carriers at 300 K", "program": "The DFT code and BoltzTraP2 26.3.1", "known_error": "We have no test on bands as narrow as its holes', whose masses depend strongly on the functional, and whose real carriers often hop as small polarons, while in our tests the electrons' masses of 12 semiconductors were 8% off HSE06's."}, "notes": ["A carrier's mass is the harmonic mean over directions.", "The distance to the next band is the least at one k-point, among the states within 0.1 eV of the edge.", "Spin–orbit coupling on its heavy atoms can change the masses markedly.", "The remaining notes are on the crystal's structure and ground state.", "The gap in r²SCAN is typically 20 to 30% too narrow, by our tests."], "values": {"electron_mass_mₑ": 1.2, "electron_masses_by_direction_mₑ": {"in the ab plane": 0.98, "along c": 2.1}, "electron_density_of_states_mass_mₑ": 1.1, "effective_density_of_conduction_states_at_300_K_per_cm3": 3e+19, "conduction_bottom_at": "Γ", "distance_to_the_next_conduction_band_eV": 3.06, "hole_mass_mₑ": 4.1, "hole_masses_by_direction_mₑ": {"in the ab plane": 6.6, "along c": 2.4}, "hole_density_of_states_mass_mₑ": 7.4, "effective_density_of_valence_states_at_300_K_per_cm3": 5.1e+20, "valence_top_at": "A", "distance_to_the_next_valence_band_eV": 0.0}, "structure": {"cell": {"a": 4.851, "c": 9.269}, "sites": [["Cs", "1a", 0, 0, 0], ["Sb", "1b", 0, 0, 0.5], ["P", "2d", "1/3", "2/3", 0.3123], ["O", "2d", "1/3", "2/3", 0.1528], ["O", "6g", 0.0551, 0.3498, 0.3745]], "relaxed_in": "r²SCAN", "starting_structure": "a measured one from the Crystallography Open Database"}, "ground_state": {"method": "r²SCAN", "program": "dft", "energy_above_hull_meV_per_atom": 0, "magnetic_order": "none"}, "notes_on_the_results": {"notes": ["Two bands meet at the valence top."]}, "run_times": {"this_property": ["r²SCAN single point with band energies, 2 runs (12 atoms, 75 k-points): 11 s (bands at 58 k-points) and 14 s (bands at 64 k-points) on 4 vCPUs (AMD EPYC).", "r²SCAN single point with band energies, 3 runs (12 atoms, 75 k-points): from 8 s (bands at 291 k-points) to 15 s (bands at 320 k-points) on 16 vCPUs (AMD EPYC), summing to 35 s.", "BoltzTraP2, band interpolation and Boltzmann transport (12 atoms, 5 bands, 381 irreducible k-points): 7 s on 4 vCPUs (AMD EPYC).", "Together these used 11 vCPU-minutes."]}}